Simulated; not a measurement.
{"formula": "HfNbZn", "space_group": "Amm2", "property": "relaxed structure and formation energy", "method": {"name": "r²SCAN", "program": "dft", "known_error": "On alloys and other crystals with few anions or none in our tests, it missed measured formation enthalpies by 0.05 eV per atom and volumes by 1.5% on average. Its competing phases and elements may have used any of our builds. Put on one zero, their energies agreed within 0.13 meV per atom in nine of ten, but about one magnetic run in fifty ended in another state."}, "notes": ["A learned potential took the relaxation's first steps, and DFT finished it. No distortion of lower symmetry was looked for, except any that an order of spins or orbitals brings, so the crystal may be unstable against one.", "The values with spin–orbit coupling rest on a further run, with no atom moved. All the others leave it out.", "The hull is built from a list of measured and predicted phases of these elements, in the same method. Most of those were relaxed by a learned potential and then loosely by DFT, which in a few left the potential's cell as it was.", "In our tests the cohesive energies of 22 transition metals missed by 0.4 eV per atom on average, and a compound carries its elements' errors in proportion.", "The states at the Fermi level are averaged over about 0.1 eV.", "A label such as Hf1 counts that element's sites, in the structure's order.", "The formation energy is relative to hcp Hf, bcc Nb and hcp Zn.", "Our list of phases has no other structure of this formula, so none was compared."], "structure": {"cell": {"a": 3.572, "b": 4.504, "c": 13.341}, "sites": [["Hf", "2a", 0, 0, 0], ["Hf", "2a", 0, 0, 0.3303], ["Nb", "2a", 0, 0, 0.6619], ["Nb", "2b", 0.5, 0, 0.8211], ["Zn", "2b", 0.5, 0, 0.1681], ["Zn", "2b", 0.5, 0, 0.4953]], "relaxed_in": "r²SCAN", "before_relaxation": {"source": "a calculated one from the Alexandria database", "space_group": "Amm2", "cell": {"a": 3.618, "b": 4.512, "c": 13.375}, "sites": [["Hf", "2a", 0, 0, 0], ["Hf", "2a", 0, 0, 0.3308], ["Nb", "2a", 0, 0, 0.662], ["Nb", "2b", 0.5, 0, 0.8224], ["Zn", "2b", 0.5, 0, 0.168], ["Zn", "2b", 0.5, 0, 0.496]]}}, "values": {"formation_energy_eV_per_atom": -0.083, "energy_above_hull_meV_per_atom": 82, "cohesive_energy_eV_per_atom": 4.84, "band_gap_eV": 0.0, "states_at_fermi_level_per_eV_per_atom": 0.87, "unenhanced_sommerfeld_coefficient_mJ_per_K2_per_mol_of_atoms": 2.04, "density_g_per_cm3": 10.42, "volume_Å3_per_atom": 17.89, "magnetic_order": "none", "formation_energy_with_spin_orbit_eV_per_atom": -0.085, "band_gap_with_spin_orbit_eV": 0.0, "states_at_fermi_level_with_spin_orbit_per_eV_per_atom": 0.86, "dimensions_of_bonding": 3, "is_polar": true, "nearest_neighbours_Å": {"Nb–Nb": 2.77, "Hf–Zn": 2.81}, "neighbours": {"Hf1": "6 Zn at 2.87 Å, 4 Nb (2 at 2.98 and 2 at 3.12 Å) and 4 Hf (2 at 3.19 and 2 at 3.57 Å)", "Hf2": "4 Zn (2 at 2.81 and 2 at 2.83 Å), 6 Nb (4 at 2.88 and 2 at 3.18 Å) and 4 Hf (2 at 3.19 and 2 at 3.57 Å)", "Nb1": "4 Nb (2 at 2.77 and 2 at 3.57 Å), 6 Zn (2 at 2.85 and 4 at 2.88 Å) and 4 Hf (2 at 3.12 and 2 at 3.18 Å)", "Nb2": "4 Nb (2 at 2.77 and 2 at 3.57 Å), 6 Hf (4 at 2.88 and 2 at 2.98 Å) and 4 Zn (2 at 3.04 and 2 at 3.24 Å)", "Zn1": "4 Hf (2 at 2.81 and 2 at 2.87 Å), 6 Nb (4 at 2.88 and 2 at 3.04 Å) and 2 Zn at 3.22 Å", "Zn2": "6 Hf (2 at 2.83 and 4 at 2.87 Å), 4 Nb (2 at 2.85 and 2 at 3.24 Å) and 2 Zn at 3.22 Å"}, "lowest_mixture_of_other_formulas": [{"formula": "Hf2Zn", "space_group": "I4/mmm", "share_of_atoms": 0.5, "formation_energy_eV_per_atom": -0.202, "structure_is_from": "the Materials Project"}, {"formula": "Nb6Zn7", "space_group": "R-3m", "share_of_atoms": 0.309, "formation_energy_eV_per_atom": -0.204, "structure_is_from": "the Materials Project"}, {"formula": "Nb", "share_of_atoms": 0.191}], "energy_above_that_mixture_meV_per_atom": 82}, "notes_on_the_results": {"notes": ["No lower state came from starting with parallel or opposed spins."]}, "run_times": {"relaxation_and_ground_state": ["The learned potential PET-MAD, first guess at the structure, which DFT may not use (6 atoms): 13 s on 4 vCPUs (Intel Xeon).", "r²SCAN single point, 9 runs: from 9 s (6 atoms, 288 k-points, light settings) to 42 s (12 atoms, 144 k-points, spin-polarised, light settings) on 4 vCPUs, summing to 3.8 min.", "r²SCAN single point, 2 runs (12 atoms, 144 k-points, spin-polarised, light settings): 16 to 17 s each on 16 vCPUs (AMD EPYC).", "r²SCAN relaxation (6 atoms, 336 k-points, 6 steps): 25 s on 4 vCPUs (AMD EPYC).", "r²SCAN relaxation (6 atoms, 864 k-points, 4 steps): 14 s on 16 vCPUs (AMD EPYC).", "r²SCAN single point with band energies (6 atoms, 432 k-points, bands at 318 k-points): 12 s on 16 vCPUs (AMD EPYC).", "r²SCAN single point with density of states (6 atoms, 192 k-points, 1,536-point k-mesh for the density of states): 23 s on 4 vCPUs (Intel Xeon).", "r²SCAN+SOC single point with density of states (6 atoms, 192 k-points, 1,536-point k-mesh for the density of states): 34 s on 16 vCPUs (AMD EPYC).", "Together these used 44 vCPU-minutes."]}}